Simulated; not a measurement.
{"formula": "CaS2", "space_group": "I4/mcm", "property": "refractive index and optical absorption", "method": {"name": "r²SCAN by independent particles, moved to HSE06's gap, without excitons, local fields, phonons or spin–orbit coupling", "program": "dft", "known_error": "In our tests on 54 crystals with direct gaps over 1.2 eV, it missed the refractive index measured below the gap by 3% on average, while Abbe numbers were about a quarter too high, and absorption near the edge was often only half the measured."}, "notes": ["Local fields, which are strong in a molecule or a molecular ion, would lower the index most along its bonds, and can halve the birefringence.", "The onsets share the error of HSE06's gap. In our tests on 150 semiconductors to which it gave 1 to 4 eV, HSE06 missed the measured gap by 0.3 eV on average, and was up to about 1 eV too narrow in ionic ones.", "The remaining notes are on the crystal's structure and ground state.", "The gap in r²SCAN is typically 20 to 30% too narrow, by our tests."], "caution": "Some of these results are doubtful; see the notes after them.", "structure": {"cell": {"a": 5.913, "c": 7.194}, "sites": [["Ca", "4a", 0, 0, 0.25], ["S", "8h", 0.1258, 0.6258, 0]], "relaxed_in": "r²SCAN", "starting_structure": "a calculated one from the Alexandria database"}, "values": {"refractive_index_at_long_wavelengths": 2.35, "electronic_permittivity": 5.51, "refractive_index_at_589_nm": 2.46, "refractive_index_at_589_nm_by_polarisation": {"across c": 2.57, "along c": 2.21}, "birefringence_at_long_wavelengths": 0.309, "birefringence_at_589_nm": 0.356, "abbe_number": null, "onset_of_direct_absorption_at_1_per_μm_eV": 3.24, "onset_above_band_gap_eV": 1.1, "onset_of_direct_absorption_at_10_per_μm_eV": 3.87, "direct_absorption_at_589_nm_per_μm": 0, "efficiency_of_an_ideal_solar_cell_0.5_μm_thick_by_direct_absorption_percent": 1.6}, "ground_state": {"method": "r²SCAN", "program": "dft", "energy_above_hull_meV_per_atom": 66, "magnetic_order": "none"}, "notes_on_the_results": {"notes": ["Every transition is moved up by 0.64 eV, which makes the least direct gap 3.07 eV, as in HSE06. The band gap in HSE06 is 2.13 eV, and without phonons nothing is absorbed between the two.", "The transition across r²SCAN's least direct gap, at Γ, is forbidden or nearly so: its Kane energy 2|p|²/m is under 0.01 eV. The first transition at that point whose mean Kane energy is 1 eV or more lies 2.66 eV higher.", "Some polarisation reaches 1 per μm at 3.23 eV, and at 3.62 eV all of them do, a spread of 0.39 eV. By axis, it is first reached at 3.23 eV across c and 3.62 eV along c.", "Up to 10 eV, the mean ε₂, smoothed by 0.1 eV, has a peak of 16 at 5.8 eV.", "The mean index rises by 0.0903 from 656 to 486 nm, for an Abbe number of 16.1, which doesn't count, since with phonons the crystal would absorb some of that light across its indirect gap.", "Sunlight (AM1.5G) offers 11.8 mA/cm² above the band gap of 2.13 eV, of which a film 500 nm thick on a mirror, with no reflection at its front, absorbs 1.0 by direct transitions. With only the radiative loss of a perfect absorber with that gap, a film's efficiency would be 1.6%. With so indirect a gap a real film also absorbs with a phonon's help, as silicon does, and could be far more efficient.", "The remaining notes are on the crystal's structure and ground state.", "Learned potentials relaxed some other structures of this formula and put them higher, and DFT didn't calculate them, so one may still be lower."]}, "run_times": {"this_property": ["HSE06 single point with band energies (6 atoms, 5×5×5 k-mesh, bands at 7 k-points): 13 s on 16 vCPUs (AMD EPYC).", "r²SCAN single point with independent-particle optics (6 atoms, 5×5×5 k-mesh, 57 bands, k·p interpolation between the k-points): 24 s on 4 vCPUs (AMD EPYC).", "r²SCAN single point with independent-particle optics (6 atoms, 5×5×5 k-mesh, 1 k-point for the optics, 21 empty bands): 4 s on 4 vCPUs (AMD EPYC).", "Together these used 5.3 vCPU-minutes."]}}